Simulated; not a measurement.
{"formula": "Ba3Te2Se", "space_group": "Immm", "property": "Seebeck coefficient against doping and temperature", "of": {"carriers": "electrons"}, "method": {"name": "Boltzmann equation at a constant relaxation time, on r²SCAN's bands with spin–orbit coupling and without rVV10", "program": "The DFT code and BoltzTraP2 26.3.1", "known_error": "In our only tests with gaps over 1 eV in r²SCAN, on three oxides and TiCoSb, whose gaps reach 2.2 eV, it fell short of all 14 measured coefficients, typically by a third."}, "notes": ["BoltzTraP2 interpolated the bands from 297 k-points that symmetry leaves distinct, and misses further points near the edges by about 1 meV.", "Each mass is that of one parabolic band with as many electrons and the same conductivity or Seebeck coefficient.", "The values without an axis are for grains of all orientations side by side.", "While one sign of carrier conducts, the coefficient depends on how the relaxation time changes with energy, and not on its length. The second set of values has scattering in proportion to the density of states, which in doped crystals missed measurements by more, nearly always falling short, and sometimes had the wrong sign.", "The highest power factor is sought among the dopings of 10¹⁷ to 10²¹ per cm³ that give the coefficient the carriers' own sign, and leave the Fermi level within 0.5 eV of the gap.", "Doping only moves the Fermi level in the static crystal's bands, which is crude at 10²¹ per cm³. Phonon drag and polarons are left out, and whether the crystal can be so doped or so heated isn't calculated.", "The remaining notes are on the crystal's structure and ground state.", "The gap in r²SCAN+rVV10 is typically 20 to 30% too narrow, by our tests.", "With spin–orbit coupling a gap in r²SCAN+rVV10 is usually too narrow, so it needn't be nearer the real one than the gap without."], "caution": "Some of these results are doubtful; see the notes after them.", "structure": {"cell": {"a": 4.851, "b": 6.9, "c": 14.613}, "sites": [["Ba", "2a", 0, 0, 0], ["Ba", "4i", 0, 0, 0.3431], ["Te", "4j", 0.5, 0, 0.1692], ["Se", "2d", 0.5, 0, 0.5]], "relaxed_in": "r²SCAN+rVV10", "starting_structure": "a calculated one from the Alexandria database"}, "values": {"net_doping_per_cm3": [1e+18, 1e+19, 1e+20, 1e+21], "seebeck_coefficient_microvolt_per_K": {"300 K": [-493, -298, -124, -31], "600 K": [-583, -385, -196, -61], "900 K": [-635, -437, -244, -89]}, "seebeck_coefficient_with_scattering_by_density_of_states_microvolt_per_K": {"300 K": [-434, -243, -87, -16], "600 K": [-532, -336, -155, -36], "900 K": [-587, -390, -201, -56]}, "seebeck_coefficient_by_axis_microvolt_per_K": {"a": {"300 K": [-498, -302, -127, -31], "600 K": [-588, -390, -200, -60], "900 K": [-639, -441, -247, -85]}, "b": {"300 K": [-487, -293, -123, -29], "600 K": [-582, -385, -197, -59], "900 K": [-635, -437, -244, -87]}, "c": {"300 K": [-494, -299, -121, -35], "600 K": [-578, -380, -189, -66], "900 K": [-630, -432, -239, -95]}}, "conductivity_over_relaxation_time_1e18_per_ohm_m_s": {"300 K": [0.069, 0.69, 6.7, 57], "600 K": [0.066, 0.66, 6.4, 57], "900 K": [0.063, 0.63, 6.2, 57]}, "conductivity_over_relaxation_time_by_axis_1e18_per_ohm_m_s": {"a": {"300 K": [0.067, 0.67, 6.7, 62], "600 K": [0.067, 0.67, 6.6, 62], "900 K": [0.065, 0.65, 6.5, 61]}, "b": {"300 K": [0.077, 0.76, 7.2, 62], "600 K": [0.072, 0.71, 7.0, 62], "900 K": [0.069, 0.69, 6.8, 62]}, "c": {"300 K": [0.063, 0.63, 6.2, 47], "600 K": [0.06, 0.59, 5.8, 48], "900 K": [0.056, 0.56, 5.4, 48]}}, "undoped_seebeck_coefficient_microvolt_per_K": {"900 K": -383}, "undoped_seebeck_coefficient_with_scattering_by_density_of_states_microvolt_per_K": {"900 K": -481}, "undoped_seebeck_coefficient_by_axis_microvolt_per_K": {"a": {"900 K": -379}, "b": {"900 K": -367}, "c": {"900 K": -408}}, "undoped_conductivity_over_relaxation_time_1e18_per_ohm_m_s": {"900 K": 0.00014}, "undoped_conductivity_over_relaxation_time_by_axis_1e18_per_ohm_m_s": {"a": {"900 K": 0.00015}, "b": {"900 K": 0.00016}, "c": {"900 K": 0.00012}}, "undoped_carriers_of_each_sign_per_cm3": {"900 K": 1500000000000000.0}, "fermi_level_above_the_conduction_band_bottom_eV": {"300 K": [-0.08, -0.02, 0.07, 0.35], "600 K": [-0.22, -0.1, 0.04, 0.34], "900 K": [-0.38, -0.2, 0.0, 0.33]}, "conductivity_mass_in_electron_masses": {"300 K": [0.41, 0.41, 0.42, 0.5], "600 K": [0.43, 0.43, 0.44, 0.49], "900 K": [0.45, 0.45, 0.45, 0.49]}, "seebeck_mass_in_electron_masses": {"300 K": [0.99, 1.0, 1.0, 1.0], "600 K": [1.0, 1.0, 1.0, 1.0], "900 K": [1.0, 1.0, 1.0, 1.0]}, "highest_power_factor_over_relaxation_time_1e10_W_per_m_K2_s": {"300 K": 10, "600 K": 27, "900 K": 47}, "doping_at_that_power_factor_per_cm3": {"300 K": 9e+19, "600 K": 2e+20, "900 K": 4e+20}, "seebeck_coefficient_at_that_power_factor_microvolt_per_K": {"300 K": -134, "600 K": -145, "900 K": -138}, "gap_of_these_bands_eV": 1.77}, "ground_state": {"method": "r²SCAN+rVV10", "program": "dft", "energy_above_hull_meV_per_atom": 17, "magnetic_order": "none"}, "notes_on_the_results": {"notes": ["The bands have a gap of 1.77 eV, against a gap of 1.99 eV without spin–orbit coupling.", "Within 0.3 eV of their bottom, the conduction bands have minima at the zone-boundary point k = (0.5, 0, 0.5) (2 valleys) and at the zone-boundary point k = (0, 0, 1) (one valley, 0.01 eV higher). Here k is in the reciprocal axes of the conventional cell. Valleys with a barrier of under 15 meV between them count as one.", "The undoped values hang on the gap, and the coefficient above all on the assumption that electrons and holes have the same relaxation time. At 900 K they hold only for a perfect crystal, since a real one's defects can outnumber so few carriers. At 900 K the coefficient can be tens of μV/K off, since the sums count no state over 18 kT from the Fermi level. At 300 and 600 K the gap is too wide for the sums to give them.", "The remaining notes are on the crystal's structure and ground state.", "Another structure of this formula, one from OQMD in space group P-3m1, lies 5 meV per atom below the crystal."]}, "run_times": {"this_property": ["r²SCAN single point, 2 runs (6 atoms): 8 s (48 k-points) and 12 s (160 k-points) on 4 vCPUs (AMD EPYC).", "r²SCAN single point with band energies, 2 runs (6 atoms, 48 k-points): 9 s (bands at 21 k-points) and 13 s (bands at 42 k-points) on 4 vCPUs (AMD EPYC).", "r²SCAN+SOC single point with band energies, 3 runs (6 atoms, 48 k-points): from 12 s (bands at 34 k-points) to 42 s (bands at 171 k-points) on 16 vCPUs (Intel Xeon), summing to 75 s.", "BoltzTraP2, band interpolation and Boltzmann transport (6 atoms, 9 bands, 297 irreducible k-points): 4 s on 4 vCPUs (AMD EPYC).", "BoltzTraP2, band interpolation and search for valleys (6 atoms, 9 bands, 297 irreducible k-points): 3 s on 4 vCPUs (AMD EPYC).", "Together these used 23 vCPU-minutes."]}}